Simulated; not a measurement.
{"material": "amorphous SiO₂/largely crystalline HfO₂ with an oxide layer of 75% Li and 25% Ca", "family": "dipole layers between amorphous silica and largely crystalline hafnia", "design": {"dopant": "Li", "codopant": "Ca", "share": 25}, "added_cations_1e14_per_cm2": {"Ca": 1.81, "Li": 5.44}, "method": "Learned potentials made this structure. NEP89 quenched the two films, and PET-MAD relaxed them, and then, with every mass set to 25 u, melted the middle of the stack at 5000 K, held it at 3200 K for 4.5 ps, cooled it to 1400 K in 9 ps and then to 100 K, and relaxed it. r²SCAN at 500 eV (PAW, Γ point, dipole correction) then relaxed it for up to 12 steps, towards 0.12 eV/Å. Atoms tagged 0 stayed where the potentials put them, and those tagged 2 moved as one body. The undoped stacks' and crystalline oxides' values were calculated beforehand in the DFT code, with the same PAW files. A threshold shift is the vacuum step of a blank, which is the same stack with a layer of HfO₂, less this stack's.", "check_against_measurements": "This method missed its check: for six elements, differences between mean shifts were 0.32 V off, where 0.25 was allowed and predicting no change gives 0.44. That supports a large change's direction, and not its size. The other quantities are unchecked. No measured shift was compared for Ca. No measured shift was compared for Li.", "limits": "There is no silicon channel, gate metal or fixed charge, and the layer was put at the interface by hand. The potentials have no explicit long-range electrostatics. PET-MAD's energies favour large dipoles more than r²SCAN's do, so it probably exaggerates differences between layers. The slab's free faces can set its gap. The melt's height is fixed by an assumed volume for each oxide, which the added thickness mostly repeats.", "note": "This is one small glass. Its step scatters from glass to glass by 0.6 to 1.2 V, depending on the layer, so only the mean of many is a prediction. A state's shares are as the DFT code divides it among the atoms, and another division would give other shares.", "zero_of_the_shifts": "The blank only adds HfO₂ to HfO₂, which should shift nothing, yet its vacuum step lies 0.26 ± 0.05 V from that of the stack with no layer, for an unknown cause. So the zero of these shifts is unsure by about that much, and those from the blank were mostly more negative than the measured ones.", "threshold_shift_of_all_cells_V": {"mean": -0.872, "standard_error": 0.086, "cells": 127, "mean_from_the_stack_with_no_layer": -0.613}, "r2SCAN": {"vacuum_step_hafnia_less_silica_eV": -0.906, "slab_gap_eV": 4.236, "highest_filled_state_shares": {"O": 0.94, "Si": 0.02, "Hf": 0.01, "Li": 0.01, "Ca": 0.01}, "lowest_empty_state_shares": {"O": 0.4, "Si": 0.0, "Hf": 0.6, "Li": 0.0, "Ca": 0.0}, "threshold_shift_V": -0.509, "largest_force_left_eV_per_angstrom": 0.245, "dopants": {"Ca": {"effective_coordination_number": 5.04, "oxygen_bond_angstrom": 2.404, "share_of_its_oxygens_on_Si": 0.36, "share_of_its_oxygens_on_Hf": 0.82}, "Li": {"effective_coordination_number": 2.48, "oxygen_bond_angstrom": 1.894, "share_of_its_oxygens_on_Si": 0.64, "share_of_its_oxygens_on_Hf": 0.73}}, "Si_O_Si_bridges": 42, "oxygens_on_one_Si": 12, "O_O_bonds": 0}, "structure_from_the_learned_potentials": {"cell_angstrom": [10.5, 10.5, 28.0], "elements": "O O O O O Si Si O Si Si Si O Si Si O O O Si O Si Si O O Si Si Si O O O O O Si O O O O O O O O Si O O O Si O O O O O O O O Si O O O Si Si O Si Si Si O Si O Si O O O O O Hf O O O Hf O Hf O O O O O O O Hf O O O Hf Hf O O O O Hf O O O O O O Hf Hf O Hf O Hf O O Hf O O Hf Hf O O Hf O Hf O Hf O Hf O Hf O O Hf O Hf O O Hf O O O O O O O Hf Hf Li O O O Li Ca O Li Li Ca Li Li O", "tags": "1010110000001111001011010011000100110011101000010101110010110100101101102112222212121122122122212121111111122221112221122112111222121212212112111111111111111", "positions_angstrom": [[1.056, 7.233, 13.453], [6.463, 9.793, 5.375], [9.337, 7.07, 11.157], [7.145, 3.904, 5.756], [5.665, 6.129, 14.212], [9.445, 0.822, 9.165], [5.062, 9.721, 6.213], [4.737, 3.018, 6.299], [2.286, 0.317, 6.292], [1.471, 7.931, 7.561], [6.609, 5.971, 8.648], [3.157, 4.156, 8.029], [3.411, 5.542, 11.946], [0.882, 5.501, 16.79], [1.351, 8.218, 9.174], [3.128, 4.958, 13.439], [5.326, 6.929, 8.273], [5.747, 4.28, 6.49], [1.469, 9.031, 11.556], [3.699, 2.698, 7.488], [1.42, 9.614, 10.064], [5.01, 5.428, 11.721], [3.79, 0.089, 5.656], [6.09, 6.236, 12.633], [8.681, 3.822, 6.324], [6.807, 9.943, 8.642], [10.428, 10.288, 9.981], [5.335, 10.202, 12.339], [4.597, 8.189, 6.103], [6.177, 4.528, 8.041], [0.676, 4.201, 8.668], [3.486, 1.512, 9.92], [8.748, 3.639, 7.943], [8.982, 10.395, 5.436], [4.755, 4.15, 16.36], [7.006, 6.004, 10.178], [1.889, 9.407, 7.004], [8.011, 6.479, 7.927], [9.783, 2.22, 9.881], [7.831, 0.62, 9.19], [2.162, 4.056, 9.344], [4.516, 2.015, 8.707], [3.458, 1.13, 13.72], [9.978, 0.842, 7.652], [9.97, 1.032, 6.036], [5.452, 10.163, 7.752], [8.366, 7.775, 5.613], [2.234, 2.55, 9.922], [2.732, 6.909, 7.309], [2.714, 0.054, 9.752], [0.962, 0.732, 5.428], [3.127, 7.142, 11.904], [4.294, 1.733, 11.265], [2.175, 8.146, 12.752], [9.45, 2.54, 5.676], [2.49, 1.681, 7.166], [7.997, 9.743, 12.023], [7.912, 9.303, 5.954], [6.533, 9.331, 11.63], [6.298, 9.229, 9.999], [9.066, 6.73, 6.668], [8.374, 5.836, 11.065], [4.341, 6.862, 6.964], [4.889, 5.607, 6.059], [4.779, 1.232, 12.736], [9.337, 5.275, 5.986], [9.715, 3.691, 9.233], [6.198, 7.825, 12.272], [0.046, 7.358, 6.998], [2.524, 5.02, 10.622], [9.183, 4.574, 10.459], [7.828, 9.237, 7.588], [9.576, 9.382, 21.085], [1.379, 6.664, 17.793], [4.106, 2.32, 18.92], [0.188, 0.632, 20.806], [6.907, 7.631, 22.176], [5.756, 2.382, 22.615], [4.316, 2.38, 21.096], [2.948, 9.373, 22.558], [9.322, 9.477, 19.054], [0.503, 5.882, 22.621], [0.398, 4.186, 17.608], [5.756, 5.885, 22.615], [7.604, 5.576, 12.53], [9.365, 2.382, 18.952], [6.908, 4.132, 22.181], [2.946, 5.876, 22.569], [4.269, 9.22, 18.865], [0.189, 4.13, 20.809], [9.573, 2.382, 21.088], [10.429, 8.023, 14.925], [2.91, 0.63, 20.61], [5.436, 4.13, 20.8], [2.947, 2.372, 22.574], [4.009, 7.368, 16.597], [9.574, 5.882, 21.084], [1.286, 1.175, 17.712], [0.504, 2.379, 22.625], [5.846, 2.092, 13.513], [9.186, 6.056, 18.851], [9.487, 8.399, 16.835], [0.258, 9.938, 13.778], [7.898, 0.888, 18.53], [3.987, 5.659, 15.349], [6.775, 5.112, 18.166], [1.857, 0.195, 14.607], [5.437, 7.628, 20.79], [4.319, 5.878, 21.095], [2.914, 7.618, 20.61], [8.195, 2.386, 22.553], [8.221, 7.816, 18.313], [6.008, 9.806, 15.324], [1.81, 9.289, 18.712], [1.656, 7.627, 22.195], [1.654, 4.127, 22.201], [8.164, 4.132, 20.596], [0.992, 2.059, 15.092], [2.977, 7.512, 18.504], [8.164, 0.636, 20.596], [6.904, 0.632, 22.179], [2.994, 9.036, 13.795], [3.081, 0.561, 18.447], [8.195, 9.382, 22.546], [5.136, 4.065, 18.332], [10.259, 6.087, 15.767], [0.244, 9.838, 17.642], [2.911, 4.12, 20.617], [0.505, 9.38, 22.622], [4.321, 9.378, 21.087], [1.303, 9.324, 16.004], [1.656, 0.628, 22.197], [6.884, 9.669, 18.212], [0.192, 7.632, 20.801], [8.499, 4.196, 18.361], [5.756, 9.382, 22.609], [8.196, 5.886, 22.548], [4.002, 0.239, 16.738], [8.166, 7.63, 20.594], [2.15, 5.043, 15.86], [4.139, 5.811, 18.944], [5.434, 0.632, 20.794], [10.386, 2.429, 16.709], [5.401, 8.99, 16.964], [7.648, 8.931, 15.308], [8.631, 7.759, 14.309], [9.22, 0.736, 16.95], [6.914, 7.522, 16.822], [4.909, 9.148, 13.868], [5.482, 1.624, 15.589], [6.726, 2.445, 18.17], [8.575, 8.049, 12.521], [1.951, 3.67, 14.391], [7.932, 5.806, 15.292], [0.577, 7.061, 10.722], [9.693, 10.298, 12.267], [8.709, 3.628, 16.42]]}, "structure_after_r2SCAN": {"cell_angstrom": [10.5, 10.5, 28.0], "elements": "O O O O O Si Si O Si Si Si O Si Si O O O Si O Si Si O O Si Si Si O O O O O Si O O O O O O O O Si O O O Si O O O O O O O O Si O O O Si Si O Si Si Si O Si O Si O O O O O Hf O O O Hf O Hf O O O O O O O Hf O O O Hf Hf O O O O Hf O O O O O O Hf Hf O Hf O Hf O O Hf O O Hf Hf O O Hf O Hf O Hf O Hf O Hf O O Hf O Hf O O Hf O O O O O O O Hf Hf Li O O O Li Ca O Li Li Ca Li Li O", "tags": "1010110000001111001011010011000100110011101000010101110010110100101101102112222212121122122122212121111111122221112221122112111222121212212112111111111111111", "positions_angstrom": [[0.969, 7.128, 13.148], [6.463, 9.793, 5.375], [9.24, 7.05, 11.142], [7.145, 3.904, 5.756], [5.548, 5.985, 14.11], [9.456, 0.794, 9.173], [5.062, 9.721, 6.213], [4.737, 3.018, 6.299], [2.286, 0.317, 6.292], [1.471, 7.931, 7.561], [6.609, 5.971, 8.648], [3.157, 4.156, 8.029], [3.385, 5.49, 11.868], [0.72, 5.16, 16.563], [1.378, 8.209, 9.17], [3.043, 4.803, 13.296], [5.326, 6.929, 8.273], [5.747, 4.28, 6.49], [1.605, 9.089, 11.548], [3.699, 2.698, 7.488], [1.428, 9.602, 10.047], [4.974, 5.298, 11.618], [3.79, 0.089, 5.656], [6.025, 6.126, 12.55], [8.681, 3.822, 6.324], [6.807, 9.943, 8.642], [10.432, 10.242, 9.94], [5.144, 10.017, 12.321], [4.597, 8.189, 6.103], [6.177, 4.528, 8.041], [0.676, 4.201, 8.668], [3.487, 1.501, 9.909], [8.748, 3.639, 7.943], [8.982, 10.395, 5.436], [4.578, 3.854, 16.197], [6.98, 5.961, 10.175], [1.889, 9.407, 7.004], [8.011, 6.479, 7.927], [9.798, 2.203, 9.872], [7.835, 0.61, 9.197], [2.155, 4.065, 9.326], [4.516, 2.015, 8.707], [3.208, 1.0, 13.532], [9.978, 0.842, 7.652], [9.97, 1.032, 6.036], [5.452, 10.163, 7.752], [8.366, 7.775, 5.613], [2.275, 2.587, 9.962], [2.732, 6.909, 7.309], [2.689, 0.078, 9.684], [0.962, 0.732, 5.428], [3.233, 7.107, 11.931], [4.348, 1.652, 11.23], [2.187, 8.086, 12.688], [9.45, 2.54, 5.676], [2.49, 1.681, 7.166], [7.826, 9.776, 12.116], [7.912, 9.303, 5.954], [6.422, 9.254, 11.627], [6.293, 9.205, 9.987], [9.066, 6.73, 6.668], [8.334, 5.781, 11.063], [4.341, 6.862, 6.964], [4.889, 5.607, 6.059], [4.636, 1.064, 12.72], [9.337, 5.275, 5.986], [9.722, 3.674, 9.226], [6.155, 7.713, 12.205], [0.046, 7.358, 6.998], [2.457, 5.087, 10.559], [9.191, 4.552, 10.461], [7.828, 9.237, 7.588], [9.332, 9.068, 20.9], [1.151, 6.309, 17.625], [3.849, 2.0, 18.726], [-0.055, 0.318, 20.62], [6.664, 7.318, 21.991], [5.512, 2.068, 22.43], [4.073, 2.066, 20.91], [2.704, 9.06, 22.372], [9.133, 9.147, 18.885], [0.26, 5.568, 22.436], [0.218, 3.847, 17.373], [5.513, 5.571, 22.43], [7.537, 5.436, 12.495], [9.077, 2.057, 18.746], [6.665, 3.819, 21.996], [2.703, 5.563, 22.384], [4.037, 8.991, 18.547], [-0.054, 3.816, 20.623], [9.33, 2.068, 20.902], [10.352, 7.802, 14.736], [2.667, 0.316, 20.425], [5.193, 3.816, 20.614], [2.704, 2.058, 22.389], [3.799, 7.027, 16.449], [9.331, 5.568, 20.899], [0.953, 0.879, 17.614], [0.261, 2.065, 22.44], [5.694, 1.83, 13.6], [8.973, 5.694, 18.667], [9.286, 8.057, 16.656], [0.126, 9.718, 13.883], [7.662, 0.517, 18.329], [3.854, 5.375, 15.186], [6.477, 4.689, 18.151], [1.895, 0.003, 14.726], [5.194, 7.314, 20.604], [4.076, 5.564, 20.909], [2.67, 7.304, 20.424], [7.952, 2.072, 22.368], [8.084, 7.473, 18.165], [5.807, 9.528, 15.384], [1.556, 9.012, 18.623], [1.413, 7.313, 22.009], [1.411, 3.813, 22.016], [7.92, 3.818, 20.411], [0.814, 1.81, 14.99], [2.679, 7.26, 18.3], [7.92, 0.322, 20.411], [6.661, 0.319, 21.993], [2.929, 8.851, 13.869], [2.789, 0.29, 18.245], [7.952, 9.069, 22.36], [4.777, 3.8, 18.186], [10.164, 5.774, 15.493], [0.019, 9.512, 17.461], [2.668, 3.806, 20.432], [0.262, 9.066, 22.437], [4.077, 9.064, 20.902], [1.202, 8.892, 15.977], [1.413, 0.314, 22.011], [6.718, 9.202, 18.153], [-0.052, 7.319, 20.615], [8.236, 3.874, 18.185], [5.513, 9.068, 22.423], [7.952, 5.572, 22.363], [3.346, 0.213, 16.33], [7.922, 7.316, 20.408], [2.031, 4.732, 15.692], [3.865, 5.542, 18.765], [5.191, 0.318, 20.608], [10.12, 2.111, 16.533], [5.319, 8.452, 16.883], [7.612, 8.788, 15.232], [8.524, 7.601, 14.156], [8.955, 0.376, 16.733], [6.75, 7.058, 16.709], [4.827, 8.903, 13.835], [5.282, 1.419, 15.678], [6.422, 1.929, 17.829], [8.601, 8.15, 12.419], [1.836, 3.343, 14.225], [7.881, 5.557, 15.027], [0.5, 6.932, 11.101], [9.269, 10.519, 12.878], [8.456, 3.366, 16.244]]}, "run_times": ["melt and quench of 2 cells with the learned potential PET-MAD, 64 runs (157 atoms): 1,968 to 5,883 s each on 4 vCPUs (AMD EPYC, Intel Xeon).", "r²SCAN relaxation, 127 runs (157 atoms): 94 to 970 s each on 16 vCPUs (AMD EPYC, Intel Xeon).", "HSE06 single point, 4 runs (157 atoms): 369 to 795 s each on 16 vCPUs (AMD EPYC, Intel Xeon)."]}